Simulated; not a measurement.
{"formula": "Tl2YbP4O12", "space_group": "I-4", "property": "effective masses", "method": {"name": "r²SCAN without spin–orbit coupling or phonons, as the bare bands' conductivity masses, averaged over each edge's carriers at 300 K", "program": "The DFT code and BoltzTraP2 26.3.1", "known_error": "Our tests don't cover masses that fail their checks, or that are from a gap under 0.1 eV."}, "notes": ["Carrier masses, by BoltzTraP2 on the DFT code's bands in r²SCAN without spin–orbit coupling, whose gap is 0.09 eV. They are averaged over the carriers in all of a band edge's valleys at 300 K, with one relaxation time. Below, k is in the reciprocal axes of the conventional cell. The figures in these notes are only a guide, and aren't given as values.", "Values are capped at 50 mₑ. A heavier mass is only rough, and the interpolation's noise can make it far too light.", "r²SCAN puts ytterbium's filled 4f states too high, so the holes here may be theirs where a real crystal's aren't.", "The remaining notes are on the crystal's structure and ground state.", "r²SCAN binds trivalent Yb too weakly, by about 0.6 eV for each Yb atom beyond its usual error, and divalent YbCl₂ by 0.4, in our tests against measurement.", "r²SCAN puts ytterbium's filled 4f states too high, so the real gap may be much wider than r²SCAN's."], "caution": "Some of these results are doubtful; see the notes after them.", "structure": {"cell": {"a": 7.545, "c": 9.939}, "sites": [["Tl", "4e", 0, 0, 0.1662], ["Yb", "2c", 0, 0.5, 0.25], ["P", "8g", 0.1577, 0.2141, 0.5295], ["O", "8g", 0.0485, 0.8112, 0.5709], ["O", "8g", 0.1216, 0.6765, 0.0514], ["O", "8g", 0.1862, 0.7399, 0.3438]], "relaxed_in": "r²SCAN", "starting_structure": "a guess, made by putting other elements into another crystal's structure, and relaxing or resizing it with learned potentials"}, "values": {"electron_mass_mₑ": null, "hole_mass_mₑ": null}, "ground_state": {"method": "r²SCAN", "program": "dft", "energy_above_hull_meV_per_atom": 31, "magnetic_order": "none"}, "notes_on_the_results": {"notes": ["Electrons, whose edge lies at a point near k = (0.78, 0, 0): 3.45 mₑ in the ab plane and 0.75 along c, with a harmonic mean of 1.57. Their density-of-states mass, with all bands and valleys, is 4.01 mₑ. At the edge's own wavevector, the next band lies 0.88 eV higher. Among the states within 0.1 eV of the edge, that vertical distance falls to about 0.59 eV.", "Holes, whose edge lies at Γ: 960 mₑ in the ab plane and 570 along c, with a harmonic mean of 780. Their density-of-states mass, with all bands and valleys, is 53 mₑ. At the edge's own wavevector, the next band lies 0.03 eV lower. Among the states within 0.1 eV of the edge, that vertical distance falls to about 0.01 eV.", "With a gap under 0.1 eV the masses are unsure, since a slight error in the levels could close it, or change a light mass greatly.", "The remaining notes are on the crystal's structure and ground state.", "Spin–orbit coupling takes the ground state's density of states at the Fermi level from 0.00 to 1.20 per eV per atom."]}, "run_times": {"this_property": ["r²SCAN single point with band energies, 6 runs (19 atoms, 192 k-points): from 12 s (bands at 1 k-point) to 75 s (bands at 320 k-points) on 16 vCPUs (Intel Xeon), summing to 4.3 min.", "BoltzTraP2, band interpolation and Boltzmann transport (19 atoms, 8 bands, 465 irreducible k-points): 10 s on 4 vCPUs (AMD EPYC).", "Together these used 70 vCPU-minutes."]}}